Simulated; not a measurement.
{"material": "amorphous SiO₂/largely crystalline HfO₂ with an oxide layer of 75% Ce and 25% Ga", "family": "dipole layers between amorphous silica and largely crystalline hafnia", "design": {"dopant": "Ce", "codopant": "Ga", "share": 25}, "added_cations_1e14_per_cm2": {"Ce": 5.44, "Ga": 1.81}, "method": "Learned potentials made this structure. NEP89 quenched the two films, and PET-MAD relaxed them, and then, with every mass set to 25 u, melted the middle of the stack at 5000 K, held it at 3200 K for 4.5 ps, cooled it to 1400 K in 9 ps and then to 100 K, and relaxed it. r²SCAN at 500 eV (PAW, Γ point, dipole correction) then relaxed it for up to 12 steps, towards 0.12 eV/Å. Atoms tagged 0 stayed where the potentials put them, and those tagged 2 moved as one body. The undoped stacks' and crystalline oxides' values were calculated beforehand in the DFT code, with the same PAW files. A threshold shift is the vacuum step of a blank, which is the same stack with a layer of HfO₂, less this stack's.", "check_against_measurements": "This method missed its check: for six elements, differences between mean shifts were 0.32 V off, where 0.25 was allowed and predicting no change gives 0.44. That supports a large change's direction, and not its size. The other quantities are unchecked. No measured shift was compared for Ce. No measured shift was compared for Ga.", "limits": "There is no silicon channel, gate metal or fixed charge, and the layer was put at the interface by hand. The potentials have no explicit long-range electrostatics. PET-MAD's energies favour large dipoles more than r²SCAN's do, so it probably exaggerates differences between layers. The slab's free faces can set its gap. The melt's height is fixed by an assumed volume for each oxide, which the added thickness mostly repeats.", "note": "This is one small glass. Its step scatters from glass to glass by 0.6 to 1.2 V, depending on the layer, so only the mean of many is a prediction. A state's shares are as the DFT code divides it among the atoms, and another division would give other shares.", "zero_of_the_shifts": "The blank only adds HfO₂ to HfO₂, which should shift nothing, yet its vacuum step lies 0.26 ± 0.05 V from that of the stack with no layer, for an unknown cause. So the zero of these shifts is unsure by about that much, and those from the blank were mostly more negative than the measured ones.", "threshold_shift_of_all_cells_V": {"mean": -0.463, "standard_error": 0.065, "cells": 123, "mean_from_the_stack_with_no_layer": -0.201}, "r2SCAN": {"vacuum_step_hafnia_less_silica_eV": -0.812, "slab_gap_eV": 1.37, "highest_filled_state_shares": {"O": 0.95, "Si": 0.0, "Hf": 0.04, "Ga": 0.0, "Ce": 0.0}, "lowest_empty_state_shares": {"O": 0.04, "Si": 0.0, "Hf": 0.0, "Ga": 0.0, "Ce": 0.96}, "threshold_shift_V": -1.029, "largest_force_left_eV_per_angstrom": 0.087, "dopants": {"Ce": {"effective_coordination_number": 5.29, "oxygen_bond_angstrom": 2.231, "share_of_its_oxygens_on_Si": 0.42, "share_of_its_oxygens_on_Hf": 0.62}, "Ga": {"effective_coordination_number": 4.03, "oxygen_bond_angstrom": 1.88, "share_of_its_oxygens_on_Si": 0.25, "share_of_its_oxygens_on_Hf": 0.75}}, "Si_O_Si_bridges": 41, "oxygens_on_one_Si": 14, "O_O_bonds": 0}, "structure_from_the_learned_potentials": {"cell_angstrom": [10.5, 10.5, 29.0], "elements": "O Si O Si O O Si Si O Si O Si O O O O Si O O O O Si Si O O O Si O O O O O Si O O O O Si O O O O Si O O Si Si Si O O O Si O O Si O O O O O O Si Si O O O O O Si Si Si Si O Hf O O Hf O O O Hf Hf O O O Hf O Hf O Hf O O Hf O O O O Hf O O O O O Hf Hf O O Hf Hf O O Hf Hf O Hf O O Hf O O O O O O O O Hf O Hf O Hf O O O O O O Hf O O O Hf Hf Hf Ga Ce O O O O O O O O Ce O Ce O O O Ga O O Ce O Ce Ce", "tags": "00111000011111000101011110011001010101110110101111110011011000000000001111222222211212111121222212111111212122222222212111122221112212121111211111111111111111111111111", "positions_angstrom": [[10.264, 2.8, 5.309], [2.263, 7.018, 6.853], [0.914, 7.302, 12.76], [8.98, 0.333, 13.631], [4.338, 8.079, 10.337], [3.798, 2.827, 8.098], [10.419, 5.594, 7.349], [8.931, 3.667, 5.818], [3.517, 6.931, 5.85], [8.79, 1.348, 16.254], [5.596, 2.038, 9.786], [3.944, 2.143, 9.546], [8.63, 3.351, 12.555], [4.854, 9.341, 12.718], [2.628, 7.058, 8.434], [5.298, 7.05, 7.674], [6.586, 6.3, 8.266], [0.292, 4.771, 17.034], [7.691, 7.498, 8.331], [8.735, 6.609, 10.507], [1.378, 5.684, 6.67], [1.723, 1.729, 11.432], [5.428, 8.756, 11.342], [9.167, 2.507, 9.877], [1.016, 0.463, 10.692], [4.754, 1.205, 6.157], [3.985, 2.627, 6.494], [3.819, 0.495, 9.615], [4.048, 6.735, 16.031], [5.816, 10.239, 8.127], [1.142, 0.468, 5.939], [7.369, 0.332, 13.941], [9.658, 3.0, 8.379], [6.19, 10.014, 10.647], [2.437, 2.69, 5.946], [2.564, 9.159, 15.742], [10.167, 6.987, 8.125], [7.203, 6.333, 11.028], [2.068, 4.98, 13.582], [9.342, 9.234, 13.725], [7.506, 3.908, 5.032], [1.757, 8.525, 10.424], [5.474, 0.402, 9.552], [3.308, 9.922, 7.249], [0.544, 2.804, 11.668], [5.055, 7.336, 6.087], [0.717, 9.608, 9.859], [9.09, 7.555, 9.213], [6.334, 5.795, 9.763], [9.294, 0.928, 12.169], [9.701, 8.948, 9.817], [2.2, 6.331, 12.693], [1.452, 8.335, 6.345], [1.031, 9.946, 8.346], [2.87, 7.435, 10.017], [2.862, 2.642, 10.626], [5.306, 8.948, 5.863], [2.66, 6.223, 11.114], [6.95, 5.265, 12.149], [5.923, 6.235, 5.221], [10.247, 4.506, 8.531], [1.723, 9.815, 6.924], [6.281, 4.722, 5.793], [6.855, 5.044, 7.282], [4.933, 3.802, 5.865], [8.547, 2.899, 7.2], [9.44, 5.187, 6.128], [0.447, 2.175, 7.794], [0.943, 2.064, 6.224], [4.836, 10.209, 6.822], [4.527, 6.464, 14.5], [9.458, 2.45, 11.529], [7.582, 7.84, 16.675], [0.627, 8.969, 18.812], [0.567, 6.265, 23.905], [0.562, 8.707, 23.967], [9.316, 2.319, 23.544], [2.313, 6.314, 21.946], [4.062, 6.264, 23.904], [2.314, 1.067, 21.962], [2.313, 7.56, 23.536], [3.995, 3.536, 17.943], [7.546, 4.94, 16.066], [9.313, 9.039, 22.153], [5.82, 9.971, 18.345], [5.816, 2.319, 23.544], [4.01, 10.42, 20.377], [5.759, 0.898, 19.834], [0.255, 7.127, 15.679], [2.437, 6.456, 19.77], [5.81, 6.318, 21.946], [2.678, 5.135, 18.248], [0.566, 4.902, 22.428], [2.314, 3.785, 22.147], [7.564, 8.707, 23.968], [0.564, 3.464, 23.963], [7.389, 2.25, 19.336], [9.314, 7.563, 23.537], [7.744, 0.101, 16.54], [2.173, 2.607, 18.285], [7.596, 10.341, 20.282], [7.564, 5.169, 20.431], [8.68, 5.081, 18.274], [9.221, 6.312, 19.822], [4.064, 10.154, 22.444], [0.562, 5.139, 20.012], [9.316, 6.315, 21.95], [9.018, 6.286, 16.562], [7.565, 10.155, 22.447], [5.815, 3.79, 22.149], [7.565, 1.022, 23.921], [2.314, 2.317, 23.545], [0.564, 10.154, 22.445], [9.318, 3.785, 22.145], [7.567, 4.901, 22.426], [0.567, 1.02, 23.921], [4.062, 8.705, 23.965], [9.213, 1.243, 19.706], [4.065, 1.019, 23.92], [4.035, 5.189, 20.395], [2.006, 7.598, 17.996], [3.385, 7.18, 13.536], [8.619, 6.627, 14.412], [5.815, 9.043, 22.157], [7.568, 3.464, 23.959], [5.814, 1.071, 21.962], [5.813, 7.561, 23.536], [5.971, 7.054, 14.222], [7.688, 9.104, 18.297], [0.617, 10.424, 20.325], [4.064, 4.901, 22.428], [2.313, 9.04, 22.154], [4.793, 4.938, 14.06], [9.315, 1.066, 21.964], [7.342, 7.538, 19.532], [7.562, 6.267, 23.899], [4.281, 2.26, 19.522], [2.337, 1.174, 19.775], [0.691, 7.651, 20.246], [9.733, 1.016, 14.952], [4.063, 3.462, 23.961], [7.36, 3.576, 17.642], [5.953, 1.209, 15.435], [5.811, 6.127, 19.828], [10.137, 7.551, 13.962], [1.956, 5.836, 16.242], [6.657, 7.746, 11.615], [0.305, 2.425, 19.859], [9.592, 7.57, 18.203], [2.43, 1.295, 12.824], [5.749, 4.716, 18.335], [5.57, 2.433, 17.069], [5.304, 9.674, 15.494], [2.264, 10.21, 18.358], [3.515, 3.148, 14.031], [4.293, 7.469, 19.241], [7.138, 8.64, 14.665], [9.445, 10.132, 18.446], [3.894, 1.251, 15.085], [9.3, 2.121, 17.592], [0.726, 3.783, 18.619], [7.713, 2.483, 15.728], [5.718, 2.59, 13.958], [3.893, 8.85, 17.507], [3.191, 3.838, 16.03], [7.225, 4.299, 13.93], [3.264, 9.888, 14.053]]}, "structure_after_r2SCAN": {"cell_angstrom": [10.5, 10.5, 29.0], "elements": "O Si O Si O O Si Si O Si O Si O O O O Si O O O O Si Si O O O Si O O O O O Si O O O O Si O O O O Si O O Si Si Si O O O Si O O Si O O O O O O Si Si O O O O O Si Si Si Si O Hf O O Hf O O O Hf Hf O O O Hf O Hf O Hf O O Hf O O O O Hf O O O O O Hf Hf O O Hf Hf O O Hf Hf O Hf O O Hf O O O O O O O O Hf O Hf O Hf O O O O O O Hf O O O Hf Hf Hf Ga Ce O O O O O O O O Ce O Ce O O O Ga O O Ce O Ce Ce", "tags": "00111000011111000101011110011001010101110110101111110011011000000000001111222222211212111121222212111111212122222222212111122221112212121111211111111111111111111111111", "positions_angstrom": [[10.264, 2.8, 5.309], [2.263, 7.018, 6.853], [0.685, 6.994, 12.578], [8.821, 0.106, 13.477], [4.331, 7.964, 10.319], [3.798, 2.827, 8.098], [10.419, 5.594, 7.349], [8.931, 3.667, 5.818], [3.517, 6.931, 5.85], [8.609, 1.088, 16.112], [5.531, 2.003, 9.837], [3.892, 2.11, 9.536], [8.503, 3.162, 12.512], [4.788, 9.171, 12.686], [2.628, 7.058, 8.434], [5.298, 7.05, 7.674], [6.586, 6.3, 8.266], [0.088, 4.476, 16.804], [7.691, 7.498, 8.331], [8.732, 6.533, 10.48], [1.378, 5.684, 6.67], [1.644, 1.648, 11.382], [5.411, 8.66, 11.31], [9.144, 2.461, 9.842], [0.926, 0.416, 10.641], [4.754, 1.205, 6.157], [3.985, 2.627, 6.494], [3.772, 0.459, 9.588], [3.888, 6.525, 15.928], [5.816, 10.239, 8.127], [1.142, 0.468, 5.939], [7.212, 0.107, 13.779], [9.658, 3.0, 8.379], [6.123, 9.958, 10.646], [2.437, 2.69, 5.946], [2.37, 8.89, 15.603], [10.167, 6.987, 8.125], [7.202, 6.267, 11.007], [1.927, 4.732, 13.414], [9.193, 9.012, 13.549], [7.506, 3.908, 5.032], [1.762, 8.495, 10.446], [5.43, 0.372, 9.56], [3.308, 9.922, 7.249], [0.455, 2.687, 11.701], [5.055, 7.336, 6.087], [0.7, 9.546, 9.838], [9.081, 7.518, 9.214], [6.31, 5.775, 9.743], [9.186, 0.761, 12.052], [9.692, 8.9, 9.821], [2.025, 6.108, 12.566], [1.452, 8.335, 6.345], [1.031, 9.946, 8.346], [2.844, 7.371, 10.013], [2.773, 2.588, 10.594], [5.306, 8.948, 5.863], [2.582, 6.099, 11.016], [6.931, 5.17, 12.087], [5.923, 6.235, 5.221], [10.247, 4.506, 8.531], [1.723, 9.815, 6.924], [6.281, 4.722, 5.793], [6.855, 5.044, 7.282], [4.933, 3.802, 5.865], [8.547, 2.899, 7.2], [9.44, 5.187, 6.128], [0.447, 2.175, 7.794], [0.943, 2.064, 6.224], [4.836, 10.209, 6.822], [4.338, 6.256, 14.392], [9.379, 2.312, 11.49], [7.363, 7.565, 16.492], [0.402, 8.639, 18.628], [0.338, 5.89, 23.692], [0.333, 8.332, 23.754], [9.087, 1.944, 23.331], [2.084, 5.939, 21.734], [3.833, 5.889, 23.691], [2.085, 0.692, 21.75], [2.084, 7.185, 23.323], [3.781, 3.267, 17.849], [7.33, 4.68, 15.897], [9.084, 8.664, 21.94], [5.602, 9.653, 18.136], [5.587, 1.944, 23.331], [3.792, 10.062, 20.143], [5.53, 0.57, 19.638], [0.046, 6.869, 15.504], [2.2, 6.118, 19.587], [5.581, 5.943, 21.733], [2.43, 4.837, 18.059], [0.337, 4.527, 22.215], [2.085, 3.41, 21.934], [7.336, 8.332, 23.756], [0.335, 3.089, 23.75], [7.183, 1.92, 19.145], [9.084, 7.188, 23.324], [7.548, -0.153, 16.379], [1.953, 2.305, 18.093], [7.371, 9.997, 20.063], [7.337, 4.819, 20.209], [8.501, 4.768, 18.074], [9.004, 5.985, 19.63], [3.835, 9.778, 22.232], [0.329, 4.783, 19.792], [9.088, 5.94, 21.737], [8.809, 6.024, 16.38], [7.336, 9.78, 22.234], [5.586, 3.414, 21.936], [7.336, 0.647, 23.708], [2.085, 1.942, 23.332], [0.335, 9.779, 22.232], [9.089, 3.41, 21.932], [7.338, 4.526, 22.213], [0.338, 0.645, 23.708], [3.833, 8.33, 23.752], [9.012, 0.908, 19.535], [3.836, 0.644, 23.707], [3.814, 4.803, 20.156], [1.786, 7.286, 17.823], [3.151, 6.965, 13.469], [8.398, 6.409, 14.256], [5.586, 8.668, 21.944], [7.338, 3.089, 23.746], [5.586, 0.696, 21.75], [5.584, 7.186, 23.323], [5.733, 6.884, 14.008], [7.48, 8.803, 18.125], [0.387, 10.078, 20.128], [3.835, 4.526, 22.215], [2.084, 8.665, 21.941], [4.624, 4.727, 13.973], [9.086, 0.691, 21.751], [7.129, 7.209, 19.332], [7.333, 5.892, 23.686], [4.043, 1.929, 19.366], [2.103, 0.856, 19.582], [0.448, 7.305, 20.056], [9.557, 0.783, 14.81], [3.834, 3.087, 23.748], [7.144, 3.297, 17.51], [5.76, 0.955, 15.32], [5.596, 5.814, 19.648], [9.93, 7.307, 13.792], [1.755, 5.576, 16.082], [6.683, 7.7, 11.59], [0.112, 2.078, 19.687], [9.376, 7.259, 18.016], [2.361, 1.117, 12.728], [5.543, 4.442, 18.13], [5.351, 2.142, 16.948], [5.114, 9.43, 15.366], [2.026, 9.905, 18.162], [3.354, 2.914, 13.944], [4.059, 7.143, 19.086], [6.943, 8.419, 14.492], [9.241, 9.819, 18.244], [3.695, 1.0, 15.015], [9.156, 1.839, 17.442], [0.464, 3.432, 18.391], [7.516, 2.221, 15.614], [5.518, 2.335, 13.837], [3.682, 8.562, 17.397], [3.018, 3.61, 15.911], [7.01, 4.066, 13.82], [3.112, 9.663, 13.953]]}, "run_times": ["melt and quench of 2 cells with the learned potential PET-MAD, 64 runs (167 atoms): 2,063 to 5,001 s each on 4 vCPUs (AMD EPYC, Intel Xeon).", "r²SCAN relaxation, 128 runs (167 atoms): 434 to 13,799 s each on 16 vCPUs (AMD EPYC, Intel Xeon).", "HSE06 single point, 4 runs (167 atoms): 563 to 1,136 s each on 16 vCPUs (AMD EPYC, Intel Xeon)."]}